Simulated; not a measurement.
{"formula": "Zn4O3S", "space_group": "I-42m", "property": "infrared spectrum", "method": {"name": "r²SCAN, from the harmonic vibrations at Γ and the Born charges", "program": "dft", "known_error": "In our tests of r²SCAN on 200 measured infrared and Raman lines of 41 crystals, half of the frequencies were within 1.6% and nine in ten within 7%, soft ones worst, but no intensity was compared with a measurement."}, "notes": ["By symmetry, the optical modes are 2A1 + 2B1, seen in Raman spectra alone; 4B2 + 6E, seen in both Raman and infrared spectra; and A2, seen in neither.", "Only a few kinds of bond are examined in naming a mode's motion, so it may also stretch others.", "The lines are at their harmonic, transverse frequencies. Stability away from Γ wasn't calculated. Intensities are areas, averaged over directions and for a mole of the formula as it's written. A relative one has the largest as 100, and is null where symmetry forbids the line. Brackets give the direction of the field that is absorbed. Only the main shares of the kinetic energy are given.", "The remaining notes are on the crystal's structure and ground state.", "The gap of an oxide of Zn, Cd, In or tetravalent Sn in r²SCAN is often half the real one."], "caution": "Some of these results are doubtful; see the notes after them.", "structure": {"cell": {"a": 4.782, "c": 9.38}, "sites": [["Zn", "8i", 0.2231, 0.2231, 0.1367], ["O", "2a", 0, 0, 0], ["O", "4d", 0, 0.5, 0.25], ["S", "2b", 0, 0, 0.5]], "relaxed_in": "r²SCAN", "starting_structure": "a calculated one from the Open Quantum Materials Database"}, "values": {"infrared_active_lines": 10, "strongest_line_cm-1": 327, "its_intensity_km_per_mol": 1384, "total_intensity_km_per_mol": 3942, "highest_polar_longitudinal_frequency_cm-1": 526, "lines": [{"frequency_cm-1": 113, "symmetry": "E (⊥ c)", "relative_intensity": 0, "raman_active": true, "kinetic_energy": "Zn 88%"}, {"frequency_cm-1": 141, "symmetry": "E (⊥ c)", "relative_intensity": 0, "raman_active": true, "kinetic_energy": "Zn 93%"}, {"frequency_cm-1": 150, "symmetry": "B1", "relative_intensity": null, "raman_active": true, "kinetic_energy": "Zn 94%"}, {"frequency_cm-1": 150, "symmetry": "B2 (∥ c)", "relative_intensity": 0, "raman_active": true, "kinetic_energy": "Zn 84%"}, {"frequency_cm-1": 217, "symmetry": "A1", "relative_intensity": null, "raman_active": true, "kinetic_energy": "Zn 100%"}, {"frequency_cm-1": 228, "symmetry": "A2", "relative_intensity": null, "raman_active": false, "kinetic_energy": "Zn 100%"}, {"frequency_cm-1": 255, "symmetry": "A1", "relative_intensity": null, "raman_active": true, "kinetic_energy": "Zn 100%"}, {"frequency_cm-1": 315, "symmetry": "B2 (∥ c)", "relative_intensity": 49, "raman_active": true, "kinetic_energy": "S 57%, Zn 27%, O 16%"}, {"frequency_cm-1": 327, "symmetry": "E (⊥ c)", "relative_intensity": 100, "raman_active": true, "kinetic_energy": "S 59%, Zn 25%, O 16%"}, {"frequency_cm-1": 409, "symmetry": "E (⊥ c)", "relative_intensity": 82, "raman_active": true, "kinetic_energy": "O 71%, S 20%", "motion": "stretches Zn–O"}, {"frequency_cm-1": 419, "symmetry": "B2 (∥ c)", "relative_intensity": 43, "raman_active": true, "kinetic_energy": "O 69%, S 20%", "motion": "stretches Zn–O"}, {"frequency_cm-1": 437, "symmetry": "B1", "relative_intensity": null, "raman_active": true, "kinetic_energy": "O 94%", "motion": "stretches Zn–O"}, {"frequency_cm-1": 463, "symmetry": "E (⊥ c)", "relative_intensity": 9, "raman_active": true, "kinetic_energy": "O 91%", "motion": "stretches Zn–O"}, {"frequency_cm-1": 475, "symmetry": "E (⊥ c)", "relative_intensity": 0, "raman_active": true, "kinetic_energy": "O 99%", "motion": "stretches Zn–O"}, {"frequency_cm-1": 500, "symmetry": "B2 (∥ c)", "relative_intensity": 0, "raman_active": true, "kinetic_energy": "O 97%", "motion": "stretches Zn–O"}]}, "ground_state": {"method": "r²SCAN", "program": "dft", "energy_above_hull_meV_per_atom": 68, "magnetic_order": "none"}, "notes_on_the_results": {"notes": ["The second strongest line, at 409 cm⁻¹, is 82% as strong as the strongest, so a small error could make them change places.", "The Born charges, as means over directions and each element's atoms, are 2.12 for Zn, −2.30 for O and −1.59 for S."]}, "run_times": {"this_property": ["r²SCAN DFPT Γ-point phonons, permittivity and Born charges with their ground state (8 atoms, 200 k-points, further k-points of its own for the field's response): 33 s on 16 vCPUs (AMD EPYC)."]}}